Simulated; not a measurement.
{"formula": "CaCrMnC2", "space_group": "I-4m2", "property": "altermagnetism and spin splitting", "method": {"name": "r²SCAN", "program": "dft", "known_error": "Its classing of a given order agreed with a second analysis for all 137 antiferromagnets in our tests, so it is as sure as the calculated order and structure."}, "notes": ["The remaining notes are on the crystal's structure and ground state.", "r²SCAN puts the magnetic metals Cr, Fe and Co too low in energy beside many of their compounds, so one that has been made can seem unstable, most of all where that element is among its competing phases.", "r²SCAN can give a metal moments that are too large, or that the real one lacks, and can choose the wrong order."], "caution": "The crystal's structure or ground state is in some doubt; see the notes after the results.", "values": {"is_altermagnet": false, "largest_spin_moment_within_a_sphere_μB": 2.14}, "structure": {"cell": {"a": 3.542, "c": 10.335}, "sites": [["Ca", "2a", 0, 0, 0], ["Cr", "2c", 0, 0.5, 0.25], ["Mn", "2d", 0, 0.5, 0.75], ["C", "4e", 0, 0, 0.3354]], "relaxed_in": "r²SCAN", "starting_structure": "a calculated one from the Alexandria database"}, "ground_state": {"method": "r²SCAN", "program": "dft", "energy_above_hull_meV_per_atom": 106, "magnetic_order": "antiferromagnetic", "kind_of_order_is_decided_in_this_method": false}, "notes_on_the_results": {"notes": ["In the calculated order, spins are parallel out to 5.01 Å, and opposed in all of the Cr–Mn pairs at 5.17 Å and in none at 5.60 Å. The real crystal's pattern can be another.", "It isn't an altermagnet, since a translation takes one spin's atoms to the other's, which makes the two spins' bands the same at every k-point. None of the orders that were searched is one.", "The remaining notes are on the crystal's structure and ground state.", "The magnetic order is undecided, since the lowest states are too close to rank with confidence."]}}